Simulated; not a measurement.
{"formula": "CaZrO3", "space_group": "Pnma", "property": "relaxed structure and ground state", "method": {"name": "rVV10", "program": "VASP 6.6.1", "in_general": "The crystal is relaxed with density functional theory in VASP, a plane-wave PAW code, using rVV10, a nonlocal van der Waals functional, with spin. DFT starts from a learned potential's guess (PET-MAD or PET-OMat) where that lies near the starting structure, and from the starting structure too where the guess goes far. A few collinear magnetic orders are tried wherever a moment survives, and the relaxation keeps the starting symmetry unless such an order lowers it. All this is at 0 K, for perfectly ordered crystals, without zero-point energy, spin–orbit coupling or a Hubbard U. VASP gives the energies, forces and stresses, and our own optimiser moves the atoms and the cell, with the stress corrected for the finite cutoff."}, "structure": {"cell": {"a": 5.817, "b": 8.08, "c": 5.621}, "sites": [["Ca", "4c", 0.051, 0.25, 0.4869], ["Zr", "4a", 0, 0, 0], ["O", "4c", 0.457, 0.25, 0.61], ["O", "8d", 0.199, 0.5582, 0.6961]], "relaxed_in": "rVV10", "starting_structure": "a measured one from the Crystallography Open Database", "before_relaxation": {"space_group": "Pnma", "cell": {"a": 5.759, "b": 8.007, "c": 5.583}, "sites": [["Ca", "4c", 0.0495, 0.25, 0.4878], ["Zr", "4a", 0, 0, 0], ["O", "4c", 0.4599, 0.25, 0.6044], ["O", "8d", 0.2, 0.5554, 0.6976]]}}, "values": {"volume_Å3_per_atom": 13.21, "density_g_per_cm3": 4.51, "formation_energy_eV_per_atom": -3.54, "band_gap_eV": 3.99, "least_direct_gap_eV": 3.99, "magnetic_order": "none"}, "measured": ["Measured at an unlisted temperature: a = 5.759 Å, b = 8.007 Å and c = 5.583 Å (Levin et al., Journal of Solid State Chemistry 175, 170, 2003; COD 1532747). The relaxed volume is 2.6% larger. In the measured cell, the relaxed fractional coordinates put every atom within 0.04 Å of its measured place."], "notes_on_the_results": {"notes": ["Relaxed CaZrO₃: space group Pnma, 20 atoms in the primitive cell, 13.21 Å³ per atom, 4.51 g/cm³", "Neighbours: Ca has 8 O at 2.33 to 2.89 Å [1 more O at 3.40 Å]. Zr has 6 O (4 at 2.12 and 2 at 2.13 Å) [ZrO₆ octahedron]. O1 has 2 Zr at 2.13 Å and 2 Ca at 2.33 and 2.46 Å. O2 has 2 Zr at 2.12 Å (145° apart) and 3 Ca (1 at 2.36, 1 at 2.68 and 1 at 2.89 Å). The shortest Ca–Zr distance is 3.30 Å and Ca–Ca 3.94 Å.", "Formation energy: −3.540 eV per atom, from fcc Ca (space group Fm-3m), hcp Zr (space group P6_3/mmc) and O₂ molecules.", "Magnetism: no moments survive from a start with parallel spins.", "Band gap (rVV10): 3.99 eV, direct, at Γ."]}, "run_times": {"this_calculation": ["VASP, rVV10 single point, 2 runs (20 atoms): 1.8 min (24 k-points, spin-polarised, light settings) and 2.3 min (90 k-points) on 32 vCPUs.", "The learned potential PET-OMat, finite-difference Hessian to precondition DFT's relaxation (20 atoms): 9 s on 4 vCPUs (Intel Xeon).", "VASP, rVV10 relaxation (20 atoms, 24 k-points, 3 steps): 2.6 min on 32 vCPUs (AMD EPYC).", "VASP, rVV10 single point with band energies (20 atoms, 36 k-points, bands at 97 k-points): 2.9 min on 32 vCPUs (Intel Xeon).", "Together these used 5.1 vCPU-hours."]}}